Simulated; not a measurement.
{"formula": "SbNS", "space_group": "P2_1/c", "property": "band gap under pressure", "method": {"name": "r²SCAN+rVV10, from cells of slightly less and more volume with the shape and atoms relaxed, at 0 K", "program": "dft", "known_error": "In our tests of r²SCAN on nine mostly stiff crystals without moments, the gap's dE/d ln V was on average 1.0 eV from the measured one and its dE/dP 7 meV per GPa, though a soft crystal's error per GPa can be many times that."}, "notes": ["Its molecules, chains or layers are only weakly bound to one another, so the modulus, and any slope per GPa, is rough.", "The slopes leave out spin–orbit coupling, which can change them.", "The remaining notes are on the crystal's structure and ground state.", "The gap in r²SCAN+rVV10 is typically 20 to 30% too narrow, by our tests."], "caution": "Some of these results are doubtful; see the notes after them.", "structure": {"cell": {"a": 11.352, "b": 5.011, "c": 8.609, "beta": 131.83}, "sites": [["Sb", "4e", 0.0964, 0.1656, 0.1858], ["N", "4e", 0.4972, 0.1066, -0.016], ["S", "4e", 0.1563, 0.6841, 0.9346]], "relaxed_in": "r²SCAN+rVV10", "starting_structure": "a calculated one from the Alexandria database"}, "values": {"gap_slope_with_pressure_meV_per_GPa": -300, "gap_slope_with_log_volume_eV": 1.91, "least_direct_gap_slope_with_log_volume_eV": -0.95, "hydrostatic_bulk_modulus_GPa": 6.4}, "ground_state": {"method": "r²SCAN+rVV10", "program": "dft", "energy_above_hull_meV_per_atom": 90, "band_gap_eV": 1.49, "band_gap_with_spin_orbit_eV": 1.39, "magnetic_order": "none"}, "notes_on_the_results": {"notes": ["With 2% less and more volume (steps of 0.02 in ln V), and the shape and atoms relaxed, the pressure changes by +0.14 and −0.12 GPa, which is a bulk modulus of 6.4 GPa. Each 1% of volume changes a by 0.34%, b by 0.35% and c by 0.01%, and the angles too.", "The r²SCAN+rVV10 gap changes by −39 meV when squeezed and by +38 meV when stretched, so dE/d ln V is 1.91 eV and dE/dP is −299.7 meV per GPa.", "The least direct gap changes by +20 meV when squeezed and by −18 meV when stretched, so its dE/d ln V is −0.95 eV and its dE/dP is 149.5 meV per GPa.", "A slope of under 1 eV in the volume is within the method's error, so even its sign is unsure.", "The remaining notes are on the crystal's structure and ground state.", "The crystal's relaxation moved far from the starting structure."]}, "run_times": {"this_property": ["r²SCAN+rVV10 relaxation in a fixed cell, 9 runs (12 atoms, 120 k-points): from 7 s (3 steps) to 29 s (7 steps) on 16 vCPUs, summing to 2.2 min.", "r²SCAN+rVV10 single point with band energies, 3 runs (12 atoms, 24 k-points, bands at 56 k-points): 5 to 8 s each on 16 vCPUs, summing to 19 s.", "Together these used 40 vCPU-minutes."]}}